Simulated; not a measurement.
{"formula": "BaGa2H2", "space_group": "P-3m1", "property": "surface energy and work function", "of": {"face": "(1 0 -1 1)", "terminations": ["Ga, with Ba at 0.61 Å beneath it as cut", "H, with H at 0.22 Å beneath it as cut"]}, "method": {"name": "r²SCAN on a slab", "program": "dft", "known_error": "In our r²SCAN tests, work functions were 0.2 eV too low on average and up to 0.7 (37 faces of 16 crystals), and five elements' mean surface energies within 21% of measurement; compounds' are untested."}, "notes": ["The surface stress is rough: in our test on one face of a metal, it went from 0.8 to 1.9 N/m with the mesh and the thickness.", "The cut breaks 14.0 Ba–Ga (3.49 Å), 10.5 Ba–H (2.69 Å), 3.5 Ga–Ga (2.63 Å) and 3.5 Ga–H (1.67 Å) bonds per nm², for the two new faces together.", "The slab's two sides differ, so its energy and stress are their means, and any pair of numbers is in the order of the terminations.", "The slab is bare and stoichiometric. A learned potential (PET-OMat) chose its cut and starting positions, from which r²SCAN relaxed it, with its middle held. A reconstruction may have been missed, and no other thickness was tried."], "caution": "Some of these results are doubtful; see the notes after them.", "values": {"mean_surface_energy_J_per_m2": 0.78, "work_function_eV": [2.95, 3.53], "mean_tensile_surface_stress_averaged_over_directions_N_per_m": 0.8, "outer_atoms_move_out_from_slab_middle_A": [{"Ga": -0.19}, {"H": 0.06}]}, "structure": {"cell": {"a": 4.513, "c": 4.96}, "sites": [["Ba", "1a", 0, 0, 0], ["Ga", "2d", "1/3", "2/3", 0.468], ["H", "2d", "1/3", "2/3", 0.131]], "relaxed_in": "r²SCAN", "starting_structure": "a measured one, of the deuterated compound, from the Crystallography Open Database", "slab": {"atoms": 25, "thickness_A": 15.4, "surface_cell": {"a": 4.51, "b": 6.71, "gamma": 70.3}}}, "ground_state": {"method": "r²SCAN", "program": "dft", "energy_above_hull_meV_per_atom": 0, "magnetic_order": "none"}, "notes_on_the_results": {"notes": ["Relaxing forms new Ga–H bonds of 1.66 Å in place of severed ones.", "It moves H atoms by up to 1.7 Å, so the values are of a face that has rearranged, and may no longer end as it was cut.", "Another cut of this face gives 0.88 J/m²."]}, "run_times": {"this_property": ["The learned potential PET-OMat, first guess at the structure, which DFT may not use (5 atoms): 9 s on 4 vCPUs (AMD EPYC).", "The learned potential PET-OMat, screening and relaxations of candidate slabs, 3 runs (at most 112 atoms): from 19 s (1 face) to 2.6 min (14 faces) on 16 vCPUs (Intel Xeon), summing to 3.3 min.", "r²SCAN relaxation in a fixed cell, 4 runs (cell with vacuum): from 27 s (25 atoms, 64 k-points, 5 steps) to 40 s (30 atoms, 40 k-points, 6 steps) on 16 vCPUs, summing to 2.1 min.", "r²SCAN single point, 5 runs: from 16 s (10 atoms, 1,176 k-points) to 43 s (25 atoms, 144 k-points, cell with vacuum) on 16 vCPUs (AMD EPYC), summing to 2.5 min.", "r²SCAN single point, 2 runs (5 atoms, 3,168 k-points): 86 to 88 s each on 4 vCPUs (AMD EPYC).", "r²SCAN single point with band energies (30 atoms, 84 k-points, bands at 22 k-points, cell with vacuum): 39 s on 16 vCPUs (AMD EPYC).", "Together these used 2.5 vCPU-hours.", "These runs were for 4 cuts of its faces together."]}}